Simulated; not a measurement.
{"molecule": "ZrCl4(PMe3)", "what": "How tetrachloro(trimethylphosphine)zirconium ionises, takes up an electron and breaks into ions, in the gas", "formula": "C3H9Cl4PZr", "ligands": {"PMe3": "trimethylphosphine"}, "about": "Each species is calculated as one molecule in vacuum, in its lowest form found. Molecules are chosen to fill series, and some have never been made.", "series": ["The ions of MCl4(PMe3), in the gas", "The ions of ZrCl4L (L neutral), in the gas", "Ions by the loss of Cl from MCl4(PMe3), in the gas", "Ions by the loss of Cl from ZrCl4L (L neutral), in the gas", "Ions by the loss of PMe3 from MCl4(PMe3), in the gas", "Ions by the loss of L from ZrCl4L (L neutral), in the gas"], "method": {"program": "PySCF 2.15.1, with density fitting. Our own code converges most of its orbitals, by direct minimisation, moves the atoms, and does some of its sums in a faster order.", "structures": "Relaxed in ωB97X-D3(BJ) and def2-TZVP (def2-SVP on C and H past 12 atoms), with core potentials beyond Kr, and with diffuse s and p functions for an anion. Differences of its forces gave the harmonic vibrations. Hirshfeld's charges and spins rest on spherical, spin-restricted Hartree–Fock atoms in their ground configurations, with fractional fillings.", "search": "A neutral's shapes, conformers and spins were searched with the learned potential OrbMol-v2, and then with DFT. Each ion was relaxed in its likely spins, first in def2-SVP, from the neutral's structure, from forms that the potential proposed and, with up to 8 atoms, from stretched and bent ones. It's the lowest form that any start reached, even if its bonds changed. Other isomers weren't searched for, and may lie lower. For ZrCl4(PMe3)⁺, a low form with other bonds that the search had passed over was then tried in ωB97M-V. Whatever its spin, such a further form is given only if, with the shared terms, it's over 0.05 eV below the first in ωB97M-V, and below it in another functional too.", "energies": "Differences of single points on those structures, with all electrons and scalar relativity (X2C), in x2c-TZVPPall with diffuse s, p and d functions (on H, x2c-TZVPall with a diffuse s). Each electronic state is the lowest found in ωB97X-D3(BJ), and the other methods start from it. Open shells are unrestricted, and so is a singlet where that was found to lower it. The main method is ωB97M-V, whose VV10 term is added after convergence, and B2GP-PLYP is a double hybrid. Each species has the spin that is lowest in ωB97M-V, unless all three other functionals put another lower. PBE0, and r²SCAN more so, tend to spread a hole or an extra electron too widely, which makes such ions too stable. An anion counts only if it holds its electron, in ωB97M-V and at its own structure, since the energy of one that doesn't depends on the basis.", "shared_terms": "Every method's value includes the same spin–orbit shift, from two-component X2C with Boettger's screening, in a split-valence basis, with 30% exact and 70% non-collinear Slater exchange, whose spin part is scaled where a transition metal's spin would otherwise change. In tests that scaling itself lowered a state by up to 0.14 eV (2% of an ionisation energy), and which states had it isn't recorded. The shift can also miss much of a degenerate level's lowering, which matters most in small radicals of heavy metals. Adiabatic values and thresholds are for 0 K, with the same unscaled zero-point energies. Vertical ones have none. An affinity is positive where the anion lies below the neutral.", "neutrals_whose_search_was_refined_in_PBE0-D3(BJ)_in_dft": ["ZrCl4(PMe3)", "ZrCl4", "PMe3"]}, "checks_against_measurements": ["On 24 measured vertical ionisation energies of transition metals' compounds (d⁰ and d¹⁰ halides and oxides, metallocenes and two carbonyls), ωB97M-V is off by a mean of 0.22 eV (2.3%), which passes the limit of 5% that was set beforehand, as do its trends. It had no case like this one, so this counts as unchecked.", "On 23 measured adiabatic ionisation energies of transition metals' compounds (small oxides, carbonyls, Cp compounds and three monofluorides), ωB97M-V is off by a mean of 0.22 eV (2.9%), which passes the limit of 5% that was set beforehand, as do its trends. It had no case like this one, so this counts as unchecked.", "On 36 measured adiabatic electron affinities of transition metals' compounds (mostly oxides and carbonyls, with only two halides), ωB97M-V is off by a mean of 0.20 eV (9.8%), which passes the limit of 12% that was set beforehand, as do its trends. It had no case like this one, so this counts as unchecked.", "On 14 measured vertical detachment energies (two thirds of them of metal halides' closed-shell anions), ωB97M-V is off by a mean of 0.13 eV (2.7%), but that is too few to judge. It gave no value for 1 more. Its mean signed error is -2.0%, and its largest is 0.22 eV. Its differences between related molecules are 17% off, and 5 of the 5 that are clearly not zero have the right sign. The other methods' mean errors are PBE0-D3(BJ) 11.1% on 14, r²SCAN-D4 15.0% on 14, B2GP-PLYP-D3(BJ) 5.4% on 14, CCSD(T) 1.2% on 14.", "On 16 measured thresholds of dissociative ionisation (of halomethanes, three hydrides and three carbonyls), ωB97M-V is off by a mean of 0.25 eV (2.1%), which passes the limit of 3% that was set beforehand, as do its trends. It had no case like this one, so this counts as unchecked.", "Vertical affinities and the other thresholds have no check of their own."], "check_of_the_search": "120 of these molecules, of up to 25 atoms, were drawn at random and calculated again from other starts, with twice the search. Of 63 main-group ones, 59 kept their ionisation energies and adiabatic affinity within 0.05 eV (about 0.5% of an ionisation energy), and in 1 a value changed by over 0.2 eV or only one search found the ion. Of 57 with a transition metal, 54 kept their ionisation energies and adiabatic affinity within 0.05 eV (about 0.5% of an ionisation energy), and in none a value changed by over 0.2 eV or only one search found the ion.", "check_in_a_second_code": "Psi4 1.11 repeated ωB97M-V's single points for 56 small molecules drawn at random, from its own first guess and with no search for the electronic state. Of 99 adiabatic ionisation energies and affinities, 88 agree within 0.02 eV (about 0.2% of an ionisation energy, or 1% of an affinity), and 9 differ by over 0.1 eV. In 8 of those Psi4's total energies are the higher, as they would be if it stopped in a higher state. The median difference is 0.3 meV. ", "ionisation": {"vertical_ionisation_energy": {"eV": {"ωB97M-V": 9.45, "PBE0-D3(BJ)": 9.15, "r²SCAN-D4": 8.94, "B2GP-PLYP-D3(BJ)": 9.35}, "agreement": "They agree on its sign, and span 0.51 eV (5% of ωB97M-V's).", "of_which_eV": {"spin–orbit": 0.0}}, "adiabatic_ionisation_energy": {"eV": {"ωB97M-V": 8.46, "PBE0-D3(BJ)": 8.28, "r²SCAN-D4": 8.17, "B2GP-PLYP-D3(BJ)": 8.45}, "agreement": "They agree on its sign, and span 0.29 eV (3% of ωB97M-V's).", "of_which_eV": {"zero-point": -0.03, "spin–orbit": 0.0}}, "the_ion's_relaxation_from_the_neutral's_structure_in_ωB97M-V_eV": -0.97, "the_orbital_that_is_emptied_in_ωB97M-V": {"percent_on": {"P 3p": 40, "Cl 3p": 30, "C 2p": 8, "P 3s": 7, "H 1s": 6, "Zr 4d": 5}, "rms_radius_Å": 2.4, "without_that_electron_it_is_a": "doublet"}}, "attachment": {"vertical_electron_affinity": {"eV": {"ωB97M-V": 0.94, "PBE0-D3(BJ)": 0.86, "r²SCAN-D4": 0.74, "B2GP-PLYP-D3(BJ)": 0.75}, "agreement": "They agree on its sign, and span 0.20 eV (21% of ωB97M-V's).", "of_which_eV": {"spin–orbit": 0.01}}, "adiabatic_electron_affinity": {"eV": {"ωB97M-V": 1.42, "PBE0-D3(BJ)": 1.28, "r²SCAN-D4": 1.22, "B2GP-PLYP-D3(BJ)": 1.21}, "agreement": "They agree on its sign, and span 0.21 eV (15% of ωB97M-V's).", "of_which_eV": {"zero-point": 0.04, "spin–orbit": 0.0}}, "anion's_vertical_detachment_energy": {"eV": {"ωB97M-V": 1.77, "PBE0-D3(BJ)": 1.66, "r²SCAN-D4": 1.53, "B2GP-PLYP-D3(BJ)": 1.56}, "agreement": "They agree on its sign, and span 0.24 eV (14% of ωB97M-V's).", "of_which_eV": {"spin–orbit": 0.0}}, "the_ion's_relaxation_from_the_neutral's_structure_in_ωB97M-V_eV": -0.45, "the_extra_electron's_orbital_in_the_relaxed_anion_in_ωB97M-V": {"percent_on": {"Zr 4d": 72, "Cl 3p": 16, "beyond the free atoms' filled and partly filled shells": 10}, "rms_radius_Å": 1.7, "without_that_electron_it_is_a": "singlet"}}, "breaking": {"a_threshold_is": "The least energy that an electron has to bring, for two parts at rest in their lowest forms. An ion can appear later than that, since no barrier or rate of breaking is calculated, and attachment happens only at the molecule's resonances, which aren't calculated either. A negative threshold means that the step gives out energy. To break a bond into neutrals or an ion pair, an electron usually has to excite the molecule first, which can take several eV more than the energy given. Only the breaks that are listed were calculated, and another, such as one within a ligand or the loss of H2 or HX, may need less.", "breaks": [{"parts": [{"species": "ZrCl3(PMe3)", "name": "trichloro(trimethylphosphine)zirconium", "spins": {"ZrCl3(PMe3)": "doublet", "ZrCl3(PMe3)⁺": "singlet", "ZrCl3(PMe3)⁻": "triplet"}, "in_ωB97M-V_eV": {"adiabatic ionisation energy": 5.96, "adiabatic electron affinity": 1.02}}, {"species": "Cl", "name": "chlorine atom", "spins": {"Cl": "doublet", "Cl⁺": "triplet", "Cl⁻": "singlet"}, "in_ωB97M-V_eV": {"adiabatic ionisation energy": 12.99, "adiabatic electron affinity": 3.59}}], "thresholds": [{"bond dissociation energy at 0 K": "ZrCl4(PMe3) → ZrCl3(PMe3) + Cl", "eV": {"ωB97M-V": 4.64, "PBE0-D3(BJ)": 4.62, "r²SCAN-D4": 4.69, "B2GP-PLYP-D3(BJ)": 4.76}, "agreement": "They agree on its sign, and span 0.14 eV (3% of ωB97M-V's).", "of_which_eV": {"zero-point": -0.05, "spin–orbit": -0.04}}, {"dissociative ionisation": "e⁻ + ZrCl4(PMe3) → ZrCl3(PMe3)⁺ + Cl + 2 e⁻", "eV": {"ωB97M-V": 10.6, "PBE0-D3(BJ)": 10.47, "r²SCAN-D4": 10.52, "B2GP-PLYP-D3(BJ)": 10.55}, "agreement": "They agree on its sign, and span 0.13 eV (1% of ωB97M-V's).", "of_which_eV": {"zero-point": -0.03, "spin–orbit": -0.04}, "dissociation_energy_of_ZrCl4(PMe3)⁺_into_these_in_ωB97M-V_eV": 2.14}, {"dissociative ionisation": "e⁻ + ZrCl4(PMe3) → ZrCl3(PMe3) + Cl⁺ + 2 e⁻", "eV": {"ωB97M-V": 17.63, "PBE0-D3(BJ)": 17.59, "r²SCAN-D4": 17.72, "B2GP-PLYP-D3(BJ)": 17.64}, "agreement": "They agree on its sign, and span 0.13 eV (1% of ωB97M-V's).", "of_which_eV": {"zero-point": -0.05, "spin–orbit": -0.01}, "dissociation_energy_of_ZrCl4(PMe3)⁺_into_these_in_ωB97M-V_eV": 9.17}, {"dissociative attachment": "e⁻ + ZrCl4(PMe3) → ZrCl3(PMe3)⁻ + Cl", "eV": {"ωB97M-V": 3.63, "PBE0-D3(BJ)": 3.57, "r²SCAN-D4": 3.63, "B2GP-PLYP-D3(BJ)": 3.82}, "agreement": "They agree on its sign, and span 0.25 eV (7% of ωB97M-V's).", "of_which_eV": {"zero-point": -0.1, "spin–orbit": -0.04}, "dissociation_energy_of_ZrCl4(PMe3)⁻_into_these_in_ωB97M-V_eV": 5.05}, {"dissociative attachment": "e⁻ + ZrCl4(PMe3) → ZrCl3(PMe3) + Cl⁻", "eV": {"ωB97M-V": 1.05, "PBE0-D3(BJ)": 1.1, "r²SCAN-D4": 1.12, "B2GP-PLYP-D3(BJ)": 1.25}, "agreement": "They agree on its sign, and span 0.20 eV (19% of ωB97M-V's).", "of_which_eV": {"zero-point": -0.05, "spin–orbit": 0.0}, "dissociation_energy_of_ZrCl4(PMe3)⁻_into_these_in_ωB97M-V_eV": 2.48}, {"ion pair": "e⁻ + ZrCl4(PMe3) → ZrCl3(PMe3)⁺ + Cl⁻ + e⁻", "eV": {"ωB97M-V": 7.01, "PBE0-D3(BJ)": 6.95, "r²SCAN-D4": 6.95, "B2GP-PLYP-D3(BJ)": 7.04}, "agreement": "They agree on its sign, and span 0.09 eV (1% of ωB97M-V's).", "of_which_eV": {"zero-point": -0.03, "spin–orbit": 0.0}}]}, {"parts": [{"species": "ZrCl4", "name": "zirconium tetrachloride", "spins": {"ZrCl4": "singlet", "ZrCl4⁺": "doublet", "ZrCl4⁻": "doublet"}, "in_ωB97M-V_eV": {"adiabatic ionisation energy": 11.3, "adiabatic electron affinity": 1.69}}, {"species": "PMe3", "name": "trimethylphosphine", "spins": {"PMe3": "singlet", "PMe3⁺": "doublet"}, "in_ωB97M-V_eV": {"adiabatic ionisation energy": 7.79}, "notes": ["No form of PMe3⁻ was found that holds its electron and lies less than 1 eV above PMe3, in ωB97X-D3(BJ) and without zero-point energy."]}], "thresholds": [{"bond dissociation energy at 0 K": "ZrCl4(PMe3) → ZrCl4 + PMe3", "eV": {"ωB97M-V": 1.02, "PBE0-D3(BJ)": 1.11, "r²SCAN-D4": 1.01, "B2GP-PLYP-D3(BJ)": 1.18}, "agreement": "They agree on its sign, and span 0.17 eV (17% of ωB97M-V's).", "of_which_eV": {"zero-point": -0.06, "spin–orbit": 0.0}}, {"dissociative ionisation": "e⁻ + ZrCl4(PMe3) → ZrCl4⁺ + PMe3 + 2 e⁻", "eV": {"ωB97M-V": 12.32, "PBE0-D3(BJ)": 12.22, "r²SCAN-D4": 12.08, "B2GP-PLYP-D3(BJ)": 12.47}, "agreement": "They agree on its sign, and span 0.39 eV (3% of ωB97M-V's).", "of_which_eV": {"zero-point": -0.06, "spin–orbit": 0.0}, "dissociation_energy_of_ZrCl4(PMe3)⁺_into_these_in_ωB97M-V_eV": 3.86}, {"dissociative ionisation": "e⁻ + ZrCl4(PMe3) → ZrCl4 + PMe3⁺ + 2 e⁻", "eV": {"ωB97M-V": 8.81, "PBE0-D3(BJ)": 8.68, "r²SCAN-D4": 8.52, "B2GP-PLYP-D3(BJ)": 8.86}, "agreement": "They agree on its sign, and span 0.34 eV (4% of ωB97M-V's).", "of_which_eV": {"zero-point": -0.07, "spin–orbit": 0.0}, "dissociation_energy_of_ZrCl4(PMe3)⁺_into_these_in_ωB97M-V_eV": 0.36}, {"dissociative attachment": "e⁻ + ZrCl4(PMe3) → ZrCl4⁻ + PMe3", "eV": {"ωB97M-V": -0.67, "PBE0-D3(BJ)": -0.47, "r²SCAN-D4": -0.51, "B2GP-PLYP-D3(BJ)": -0.35}, "agreement": "They agree on its sign, and span 0.32 eV (48% of ωB97M-V's).", "of_which_eV": {"zero-point": -0.08, "spin–orbit": 0.0}, "dissociation_energy_of_ZrCl4(PMe3)⁻_into_these_in_ωB97M-V_eV": 0.75}, {"ion pair": "e⁻ + ZrCl4(PMe3) → ZrCl4⁻ + PMe3⁺ + e⁻", "eV": {"ωB97M-V": 7.12, "PBE0-D3(BJ)": 7.1, "r²SCAN-D4": 7.0, "B2GP-PLYP-D3(BJ)": 7.33}, "agreement": "They agree on its sign, and span 0.33 eV (5% of ωB97M-V's).", "of_which_eV": {"zero-point": -0.1, "spin–orbit": 0.0}}]}], "notes": ["In ωB97M-V the lowest dissociative ionisation here is e⁻ + ZrCl4(PMe3) → ZrCl4 + PMe3⁺ + 2 e⁻, at 8.81 eV. It's the lowest in the other methods too.", "In ωB97M-V the lowest dissociative attachment here is e⁻ + ZrCl4(PMe3) → ZrCl4⁻ + PMe3, at -0.67 eV. It's the lowest in the other methods too."]}, "structures": [{"species": "ZrCl4(PMe3)", "spin": "singlet", "in_ωB97X-D3(BJ)": {"parts": [{"part": "Zr", "count": 1, "Hirshfeld_charge_e": 0.51}, {"part": "Cl", "count": 1, "distances_Å": {"Zr–Cl": 2.358}, "Hirshfeld_charge_e": -0.22}, {"part": "Cl", "count": 3, "distances_Å": {"Zr–Cl": 2.355}, "Hirshfeld_charge_e": -0.19}, {"part": "PMe3", "count": 1, "distances_Å": {"Zr–P": 2.735}, "Hirshfeld_charge_e": 0.28}], "angles_degrees": {"Cl–Zr–Cl": [99, 100, 117, 118], "Cl–Zr–P": [80, 81, 179]}, "zero_point_energy_eV": 3.286, "atoms_Å": "Zr 0.000 0.000 0.000; Cl -1.159 -1.061 1.758; Cl 1.830 -1.470 -0.199; Cl -1.657 -0.089 -1.671; Cl 0.415 2.095 0.988; C 1.556 0.151 -3.515; P 1.345 1.206 -2.053; C 3.028 1.735 -1.629; C 0.546 2.706 -2.690; H 2.101 0.677 -4.313; H 2.110 -0.754 -3.226; H 0.565 -0.151 -3.884; H 2.978 2.451 -0.796; H 3.607 0.860 -1.302; H 3.528 2.206 -2.489; H 0.450 3.436 -1.874; H -0.462 2.451 -3.049; H 1.127 3.149 -3.513"}}, {"species": "ZrCl4(PMe3)⁺", "spin": "doublet", "⟨S²⟩_in_ωB97M-V": 0.75, "starts_relaxed": {"by the learned potential": 22, "by DFT": 3}, "in_ωB97X-D3(BJ)": {"parts": [{"part": "Zr", "count": 1, "Hirshfeld_charge_e": 0.62, "Hirshfeld_spin": 0.03}, {"part": "Cl", "count": 1, "distances_Å": {"Zr–Cl": 2.283}, "Hirshfeld_charge_e": -0.09, "Hirshfeld_spin": 0.0}, {"part": "Cl", "count": 3, "distances_Å": {"Zr–Cl": 2.326}, "Hirshfeld_charge_e": -0.12, "Hirshfeld_spin": 0.05}, {"part": "PMe3", "count": 1, "distances_Å": {"Zr–P": 3.355}, "Hirshfeld_charge_e": 0.84, "Hirshfeld_spin": 0.82}], "angles_degrees": {"Cl–Zr–Cl": [107, 108, 111, 112], "Cl–Zr–P": [68, 69, 179]}, "zero_point_energy_eV": 3.254, "atoms_Å": "Zr 0.000 0.000 0.000; Cl -1.117 -1.027 1.706; Cl 1.940 -1.158 -0.553; Cl -1.316 0.129 -1.914; Cl 0.619 2.168 0.567; C 1.752 0.297 -3.855; P 1.641 1.484 -2.522; C 3.260 1.938 -1.912; C 0.696 2.924 -3.002; H 2.284 0.771 -4.698; H 2.308 -0.588 -3.519; H 0.743 0.003 -4.176; H 3.157 2.638 -1.072; H 3.800 1.039 -1.584; H 3.816 2.424 -2.732; H 0.602 3.609 -2.148; H -0.302 2.616 -3.342; H 1.228 3.430 -3.825"}}, {"species": "ZrCl4(PMe3)⁻", "spin": "doublet", "⟨S²⟩_in_ωB97M-V": 0.75, "starts_relaxed": {"by the learned potential": 22, "by DFT": 2}, "in_ωB97X-D3(BJ)": {"parts": [{"part": "Zr", "count": 1, "Hirshfeld_charge_e": 0.29, "Hirshfeld_spin": 0.75}, {"part": "Cl", "count": 1, "distances_Å": {"Zr–Cl": 2.474}, "Hirshfeld_charge_e": -0.39, "Hirshfeld_spin": 0.04}, {"part": "Cl", "count": 1, "distances_Å": {"Zr–Cl": 2.468}, "Hirshfeld_charge_e": -0.31, "Hirshfeld_spin": 0.03}, {"part": "Cl", "count": 1, "distances_Å": {"Zr–Cl": 2.466}, "Hirshfeld_charge_e": -0.33, "Hirshfeld_spin": 0.06}, {"part": "Cl", "count": 1, "distances_Å": {"Zr–Cl": 2.454}, "Hirshfeld_charge_e": -0.32, "Hirshfeld_spin": 0.04}, {"part": "PMe3", "count": 1, "distances_Å": {"Zr–P": 2.671}, "Hirshfeld_charge_e": 0.06, "Hirshfeld_spin": 0.08}], "angles_degrees": {"Cl–Zr–Cl": [94, 100, 106, 115, 131], "Cl–Zr–P": [78, 81, 83, 172]}, "zero_point_energy_eV": 3.247, "atoms_Å": "Zr 0.000 0.000 0.000; Cl -0.933 -1.216 1.942; Cl 1.846 -1.599 -0.353; Cl -1.766 -0.052 -1.721; Cl -0.007 2.282 0.903; C 1.559 0.138 -3.495; P 1.342 1.156 -1.999; C 3.045 1.700 -1.634; C 0.574 2.669 -2.665; H 2.099 0.678 -4.290; H 2.109 -0.774 -3.221; H 0.562 -0.157 -3.854; H 3.007 2.423 -0.805; H 3.623 0.825 -1.303; H 3.534 2.163 -2.507; H 0.486 3.404 -1.852; H -0.440 2.415 -3.006; H 1.155 3.095 -3.499"}}], "run_times": ["ωB97X-D3(BJ) relaxations of a neutral species, with its vibrations, and its single points in four functionals and with spin–orbit coupling, and its ions at that structure, its Hartree–Fock orbitals and its dipole in small fields, in PySCF (18 atoms): 1,405 s on 16 vCPUs (AMD EPYC).", "search over the ions' shapes, conformers and spins, with the learned potential OrbMol-v2, 4 runs (5 to 18 atoms): 18 to 60 s each on 4 vCPUs (AMD EPYC).", "ωB97X-D3(BJ) relaxations of a cation, with its vibrations, and its single points in four functionals and with spin–orbit coupling, in PySCF (18 atoms): 1,821 s on 16 vCPUs (Intel Xeon).", "ωB97X-D3(BJ) relaxations of an anion, with its vibrations, and its single points in four functionals and with spin–orbit coupling, in PySCF (18 atoms): 1,835 s on 16 vCPUs (AMD EPYC).", "ωB97X-D3(BJ) relaxations of a cation, with its vibrations, and its single points in four functionals and with spin–orbit coupling, in PySCF, 3 runs (5 to 18 atoms): 734 to 1,026 s each on 8 vCPUs (AMD EPYC).", "search over shapes, conformers and spins, with the learned potential OrbMol-v2 (17 atoms): 46 s on 4 vCPUs (AMD EPYC).", "ωB97X-D3(BJ) relaxations of a neutral species, with its vibrations, and its single points in four functionals and with spin–orbit coupling, and its ions at that structure, its Hartree–Fock orbitals and its dipole in small fields, in PySCF, 2 runs (5 to 17 atoms): 397 to 2,833 s each on 8 vCPUs (AMD EPYC).", "ωB97X-D3(BJ) relaxations of an anion, with its vibrations, and its single points in four functionals and with spin–orbit coupling, in PySCF, 2 runs (5 to 17 atoms): 540 to 3,653 s each on 8 vCPUs (AMD EPYC, Intel Xeon).", "ωB97X-D3(BJ) relaxations of a neutral species, with its vibrations, and its single points in four functionals and with spin–orbit coupling, and its ions at that structure, its Hartree–Fock orbitals and its dipole in small fields, in PySCF, 2 runs (1 to 13 atoms): 20 to 248 s each on 4 vCPUs (AMD EPYC).", "ωB97X-D3(BJ) relaxations of a cation, with its vibrations, and its single points in four functionals and with spin–orbit coupling, in PySCF, 2 runs (1 to 13 atoms): 14 to 298 s each on 4 vCPUs (AMD EPYC).", "ωB97X-D3(BJ) relaxations of an anion, with its vibrations, and its single points in four functionals and with spin–orbit coupling, in PySCF (1 atoms): 13 s on 4 vCPUs (AMD EPYC).", "ωB97X-D3(BJ) relaxations of an anion, in PySCF (13 atoms): 48 s on 4 vCPUs (AMD EPYC)."]}